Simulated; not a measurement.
{"formula": "ReGe2", "space_group": "C2/m", "property": "electric field gradients and quadrupole couplings", "method": {"name": "r²SCAN", "program": "dft", "known_error": "In our tests on 74 crystals, 83 quadrupole couplings of various elements lay typically 10% from the measured ones, and within 25% four times in five, though small ones can be far off."}, "notes": ["The gradients are for atoms at rest. Vzz is the tensor's principal value of largest size. A coupling is the size of eQVzz/h, for the isotope's tabulated quadrupole moment Q (Stone, IAEA, INDC(NDS)-0833, 2021). A site's number counts its element's sites in the structure's order. The gradients are calculated with harder PAW data than usual, which can change the gradients at elements other than Re by about a tenth.", "Spin–orbit coupling is left out, which can move the gradients at and beside Re. In our tests it moved some heavy elements' by next to nothing, and Bi's in Bi₂Se₃ by over half."], "caution": "Some of these results are doubtful; see the notes after them.", "structure": {"cell": {"a": 9.048, "b": 3.209, "c": 7.522, "beta": 117.84}, "sites": [["Re", "4i", 0.1502, 0, 0.1899], ["Ge", "4i", 0.1497, 0, 0.5404], ["Ge", "4i", 0.4001, 0, 0.1118]], "relaxed_in": "r²SCAN", "starting_structure": "a calculated one from the Materials Project"}, "values": {"sites": {"Re": {"Vzz_1e21_V_per_m2": -20.2, "asymmetry": 0.53, "Vzz_axis": "at 39° to its shortest bond (to Ge)", "isotope": "187Re", "quadrupole_coupling_size_MHz": 946, "highest_NQR_line_MHz": 271}, "Ge1": {"Vzz_1e21_V_per_m2": -11.0, "asymmetry": 0.08, "isotope": "73Ge", "quadrupole_coupling_size_MHz": 52.2, "highest_NQR_line_MHz": 8.7}, "Ge2": {"Vzz_1e21_V_per_m2": -8.21, "asymmetry": 0.11, "isotope": "73Ge", "quadrupole_coupling_size_MHz": 38.9, "highest_NQR_line_MHz": 6.48}}}, "ground_state": {"method": "r²SCAN", "program": "dft", "energy_above_hull_meV_per_atom": 34, "magnetic_order": "none"}, "notes_on_the_results": {"notes": ["By Löwdin's projections, Re's d orbitals hold 6.17 electrons, and dxy + dx²−y² − (dxz + dyz)/2 − dz² is −0.08, with z along the axis of Vzz. These counts move charge from anions to cations, so they compare only between sites with like neighbours, and to about 0.03 electron. A positive imbalance makes Vzz more positive, but uneven p orbitals, which aren't counted, often outweigh it.", "At Ge1 and Ge2, a coarser mesh of k-points may change the gradient by up to a quarter, or by 0.04 × 10²¹ V/m² where it is small."]}, "run_times": {"this_property": ["r²SCAN single point with electric field gradients, 2 runs (6 atoms, 800 eV cutoff): 34 s (1,920 k-points) and 68 s (4,200 k-points) on 16 vCPUs (AMD EPYC).", "r²SCAN single point (6 atoms, 972 k-points): 33 s on 4 vCPUs (AMD EPYC).", "Together these used 29 vCPU-minutes."]}}